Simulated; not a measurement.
{"step": "MoO(OH)Cl2* → MoOCl2* + OH*", "face": "tetragonal MoSi₂(110)", "about": "Part of a network of reactions for the thermal atomic layer deposition of MoSi2 on itself. The slab was cut from the crystal at rev-vdW-DF2's lattice (a = 3.215, c = 7.867 Å), and is 6.8 Å thick, with its lowest 50% of atoms held and Mo and Si outermost. In rev-vdW-DF2 its surface energy is 8% above that of the lowest face that was tried, (112), at chemical potentials midway between those of the film's equilibria with its two neighbouring solids. In rev-vdW-DF2's tests of this slab with Cl, CO and an adatom, a finer k-mesh than the energies' moved an energy of adsorption by up to 0.005 eV (0.2%), a wider cell (where the site was the same) by 0.007 eV (0.3%), and more held layers by 0.04 eV (2.1%), where the percentages are of those energies' mean size. The film is taken to be this form of the crystal, though it may grow in another, or be amorphous.", "method": "Plane-wave PAW DFT in our DFT code. rev-vdW-DF2 made the structures and vibrations, from starts that learned potentials proposed, and r²SCAN+rVV10, optB88-vdW and RPBE are single points on those structures. optB88-vdW is close kin to rev-vdW-DF2, so their agreement shows little, and RPBE has no dispersion, so it binds large fragments too weakly. A star marks what is adsorbed. Each fragment is alone in its cell on a clean face, where a film that grows is crowded and rough. Energies are electronic, with no zero-point energy unless they say so. The slab is Mo28Si56, with its lowest 42 atoms held, in a cell of 1.25 nm² by 22.5 Å, with a dipole correction. Its k-mesh is 2×2 shifted for structures and 3×3 for energies, which are extrapolated from a Gaussian smearing of 0.2 eV. Each energy had a search for lower electronic states. rev-vdW-DF2's also tested for a magnet, and the other methods have spin only where it found one. Wavenumbers are with the slab held still, so by the reduced mass the stretch of a bond to one of its atoms is too low, by up to about half where that atom is much the lighter. Reactants and products are each at their lowest found, and apart, from runs that aren't among those timed here. Atoms count as bonded within 1.22 times the sum of their covalent radii plus 0.1 Å, and hollows of different stacking aren't told apart.", "search": "The learned potential PET-MAD began 18 scans and 40 guesses with the bonds half made, and refined the lowest, which it also tried at 24 other places. Another learned potential climbed from 32 copies of the lowest tops. DFT tried 4 of the lowest paths, and a lower one may exist. Moves between sites and conformers are taken to be faster than the step. One calculator jumped between all these structures, which is the likely cause of any warning on its trajectory's energy.", "known_errors": ["Against 15 barriers of small molecules on Ru, Rh, Ir and NiAl, derived from measurements (three are those of functionals that match molecular beams, one of them RPBE), the mean absolute error was 0.41 eV (46% of the mean size) in rev-vdW-DF2, 0.50 (55%) in r²SCAN+rVV10, 0.35 (39%) in optB88-vdW and 0.16 (18%) in RPBE. On average rev-vdW-DF2 put the 7 from the gas 0.56 eV (77%) too low, the 5 splittings on the surface 0.29 eV (31%) too low and the 3 recombinations 0.28 eV (22%) too high. In rev-vdW-DF2, 29 differences between them of over 0.2 eV (0.87 on average) were 58% off, and 86% had the right sign. So rev-vdW-DF2 missed our pass mark (0.2 eV and 25%, with differences under 50% off and 85% right in sign). RPBE met it. Trends between faces are barely tested. No measured case had a halogen, a precursor or a large ligand, or was on Mo or a silicide.", "In all 26 whole reactions that were checked against tabulated enthalpies (of metal halides, carbonyls and RuO₄), all four methods put the way from the gaseous precursor to the film too far uphill, by a mean 1.6 to 1.9 eV a molecule (47% to 57% of the mean size). Their spread doesn't show this error, and how it's shared among the steps is unknown.", "A random 162 steps were searched again on PET-MAD alone, about three times as hard and from another seed. In rev-vdW-DF2 its top was over 0.1 eV lower (about 14% of a typical barrier) in 24, and that much higher in 11. Only 10 of the lower ones were converged saddles that lead to the products, and those were at most 0.5 eV lower.", "As a test of the program alone, VASP made r²SCAN+rVV10 single points on the same structures for 1099 steps of smaller fragments without spin. Its barriers differed from our DFT code's by a mean 0.004 eV (0.6% of their mean size), and by at most 0.03."], "outcome": "The top is a saddle that was converged on DFT's forces, with a negative curvature along its mode. DFT relaxations from its two sides gave the structures before and after it. Those could stop at 0.05 eV/Å, so either may be a shelf and no true minimum.", "top_above_the_reactants_eV": {"rev-vdW-DF2": 0.7, "r²SCAN+rVV10": 0.69, "optB88-vdW": 0.69, "RPBE": 0.88, "range": "0.19 eV, 26% of their mean size (0.01 eV without RPBE)"}, "reaction_energy_eV": {"rev-vdW-DF2": 0.05, "r²SCAN+rVV10": -0.02, "optB88-vdW": 0.0, "RPBE": 0.19, "range": "0.21 eV, of values near zero (0.07 eV without RPBE)", "signs": "too near zero to tell"}, "rates": {"about": "By transition-state theory, at kT/h over the highest in free energy of the top and the two sides, with no tunnelling, diffusion or count of equivalent paths. Where two fragments meet, a constant is per site, and is to be multiplied by both coverages. The adsorbate's atoms vibrate harmonically on a rigid slab, with imaginary modes and those under 50 cm⁻¹ raised to that, which understates the entropy of what is loosely bound.", "°C": [200, 300, 400], "forward": {"rev-vdW-DF2_zero_point_change_to_the_top_eV": 0.0, "rev-vdW-DF2_prefactor_over_the_top_at_300_°C_per_s": "1.5e+12", "log10_rate_constant_per_s": {"rev-vdW-DF2": [4.7, 6.0, 6.9], "r²SCAN+rVV10": [4.8, 6.1, 7.0], "optB88-vdW": [4.9, 6.2, 7.1], "RPBE": [2.9, 4.5, 5.6], "range": [2.0, 1.7, 1.5], "range_without_RPBE": [0.2, 0.2, 0.2]}}, "backward": {"rev-vdW-DF2_zero_point_change_to_the_top_eV": -0.03, "rev-vdW-DF2_prefactor_over_the_top_at_300_°C_per_s": "6.4e+12", "log10_rate_constant_per_s": {"rev-vdW-DF2": [6.1, 7.3, 8.1], "r²SCAN+rVV10": [5.4, 6.8, 7.7], "optB88-vdW": [5.8, 7.0, 7.9], "RPBE": [5.8, 7.0, 7.9], "range": [0.7, 0.5, 0.4], "range_without_RPBE": [0.7, 0.5, 0.4]}}}, "in_rev-vdW-DF2": {"apart": {"MoO(OH)Cl2*": "Mo to 2 Mo and 2 Si; Cl to 1 Mo (×2); O to 1 Mo (×2)", "MoOCl2*": "Mo to 2 Mo and 2 Si; Cl to 1 Mo (×2); O to 1 Mo and 1 Si", "OH*": "O to 1 Mo and 1 Si"}, "along_the_path": {"before": {"eV_against_the_top_on_the_structures_mesh": -0.44, "parting_Mo1–O4_Å": 2.1, "bonded": "Mo to 2 Mo and 2 Si; Cl to 1 Mo (×2); O to 1 Mo; O to 1 Mo and 1 Si"}, "top": {"eV_against_the_top_on_the_structures_mesh": 0.0, "parting_Mo1–O4_Å": 2.6, "bonded": "Mo to 2 Mo and 2 Si; Cl to 1 Mo (×2); O to 1 Mo and 1 Si (×2)"}, "after": {"eV_against_the_top_on_the_structures_mesh": -0.1, "parting_Mo1–O4_Å": 3.2, "bonded": "Mo to 2 Mo and 2 Si; Cl to 1 Mo (×2); O to 1 Mo and 1 Si (×2)"}}, "at_the_top": {"bonds_to_the_slab_Å": {"Mo1–Si(s)": [2.32, 2.51], "Mo1–Mo(s)": [2.74, 3.08], "Cl2–Mo(s)": [2.55], "Cl3–Mo(s)": [2.7], "O4–Si(s)": [1.96], "O4–Mo(s)": [2.31], "O6–Si(s)": [1.76], "O6–Mo(s)": [2.12]}, "own_bonds_Å": {"Mo1–Cl2": 2.47, "Mo1–Cl3": 2.57, "O4–H5": 0.98, "Mo1–O6": 2.07}, "bader_charge_e": -2.4, "bader_charges_e": {"Mo1": 0.78, "Cl2": -0.59, "Cl3": -0.56, "O4": -1.26, "H5": 0.54, "O6": -1.31}, "work_function_eV": {"clean": 4.45, "with_it": 4.64}, "d_band_centre_of_the_bonded_atoms_when_clean_eV": -0.11, "largest_move_of_a_slab_atom_Å": 0.41, "wavenumbers_cm-1": "138i 91 110 130 144 150 190 199 228 234 287 367 403 468 503 605 791 3498", "structure_Å": "Mo1 0.00 0.00 1.72; Cl2 -2.33 -0.08 2.51; Cl3 0.17 -2.48 2.36; O4 1.12 2.35 1.76; H5 1.88 2.57 2.35; O6 2.02 -0.37 1.43; Si(s) -0.86 1.62 0.01; Si(s) -0.11 -1.16 -0.29; Mo(s) 1.77 1.10 -0.07; Mo(s) -2.52 -0.51 0.01; Mo(s) 0.87 -3.46 -0.06; Si(s) 0.90 3.54 0.22; Si(s) 2.63 -1.45 0.18"}}, "run_times": ["a search for a fragment's poses with the learned potential PET-MAD (90 atoms): 996 s on 16 vCPUs (Intel Xeon).", "a search for a step's saddles with the learned potential PET-MAD (90 atoms): 802 s on 16 vCPUs (AMD EPYC).", "rev-vdW-DF2 search for a saddle and its ends in our DFT code, with the learned potential PET-MAD choosing the steps, 2 runs (90 atoms): 582 to 1,856 s each on 16 vCPUs (AMD EPYC).", "rev-vdW-DF2 relaxation of a slab in our DFT code (84 atoms): 23 s on 16 vCPUs (AMD EPYC).", "rev-vdW-DF2 single point on a slab in our DFT code, with a search for lower electronic states, 3 runs (84 to 90 atoms): 35 to 324 s each on 16 vCPUs (AMD EPYC, Intel Xeon).", "r²SCAN+rVV10 single point on a slab in our DFT code, with a search for lower electronic states, 2 runs (84 to 90 atoms): 104 to 251 s each on 16 vCPUs (AMD EPYC, Intel Xeon).", "optB88-vdW single point on a slab in our DFT code, with a search for lower electronic states, 2 runs (84 to 90 atoms): 63 to 97 s each on 16 vCPUs (Intel Xeon).", "RPBE single point on a slab in our DFT code, with a search for lower electronic states, 2 runs (84 to 90 atoms): 59 to 101 s each on 16 vCPUs (Intel Xeon).", "searches for saddles and their ends with a learned potential, and not DFT (90 atoms): 33 s on one shared H100.", "rev-vdW-DF2 force constants of an adsorbate by finite differences in our DFT code (90 atoms): 601 s on 16 vCPUs (AMD EPYC)."]}